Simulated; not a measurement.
{"formula": "Na3Ce3InS8", "space_group": "R-3m", "property": "relaxed structure and formation energy", "method": {"name": "r²SCAN+rVV10", "program": "dft", "known_error": "On compounds with a large volume per atom in our tests, it missed measured formation enthalpies by 0.06 eV per atom and volumes by 1.7% on average. Its competing phases and elements may have used any of our builds. Put on one zero, their energies agreed within 0.13 meV per atom in nine of ten, but about one magnetic run in fifty ended in another state."}, "notes": ["A learned potential took the relaxation's first steps, and DFT finished it. No distortion of lower symmetry was looked for, except any that an order of spins or orbitals brings, so the crystal may be unstable against one.", "The hull is built from a list of measured and predicted phases of these elements, in the same method. Most of those were relaxed by a learned potential and then loosely by DFT, which in a few left the potential's cell as it was.", "The states at the Fermi level are averaged over about 0.1 eV.", "A label such as S1 counts that element's sites, in the structure's order.", "The formation energy is relative to bcc Na, fcc Ce, fcc In and orthorhombic S₈.", "Our list of phases has no other structure of this formula, so none was compared.", "r²SCAN leaves the 4f electron of trivalent Ce at the Fermi level, which can make an insulator a metal. A partly filled 4f shell has several states in r²SCAN, and a calculation can end in one that is up to 0.1 eV per atom above the lowest.", "r²SCAN+rVV10 can give a metal moments that are too large, or that the real one lacks, and can choose the wrong order.", "The moment on Ce is the spin alone, without the orbital moment, which opposes the spin and is usually larger."], "caution": "Some of these results are doubtful; see the notes after them.", "values": {"formation_energy_eV_per_atom": -1.775, "energy_above_hull_meV_per_atom": 54, "cohesive_energy_eV_per_atom": 4.69, "band_gap_eV": 0.0, "states_at_fermi_level_per_eV_per_atom": 0.99, "unenhanced_sommerfeld_coefficient_mJ_per_K2_per_mol_of_atoms": 2.33, "density_g_per_cm3": 3.86, "volume_Å3_per_atom": 24.71, "magnetic_order": "antiferromagnetic", "kind_of_order_is_decided_in_this_method": false, "net_moment_μB_per_formula_unit": 0.0, "dimensions_of_bonding": 3, "is_polar": false, "nearest_neighbours_Å": {"In–S": 2.68, "Ce–S": 2.8, "Na–S": 2.9}, "neighbours": {"Na": "6 S at 2.90 Å [NaS₆ octahedron, angles 83 to 97°]", "Ce": "6 S (2 at 2.80 and 4 at 2.81 Å) [CeS₆ octahedron, angles 83 to 97°]", "In": "6 S at 2.68 Å [InS₆ octahedron]", "S1": "3 Ce at 2.80 Å and 3 Na at 2.90 Å", "S2": "1 In at 2.68 Å, 2 Ce at 2.81 Å and 2 Na at 2.90 Å"}, "lowest_mixture_of_other_formulas": [{"formula": "Ce3S5", "space_group": "Pnma", "share_of_atoms": 0.267, "formation_energy_eV_per_atom": -2.321, "structure_is_by_analogy": true}, {"formula": "NaCeS2", "space_group": "R-3m", "share_of_atoms": 0.267, "formation_energy_eV_per_atom": -2.076, "structure_is_from": "the Materials Project"}, {"formula": "NaInS2", "space_group": "R-3m", "share_of_atoms": 0.267, "formation_energy_eV_per_atom": -1.121, "structure_is_from": "the Materials Project"}, {"formula": "Na2CeS3", "space_group": "C2/m", "share_of_atoms": 0.2, "formation_energy_eV_per_atom": -1.79, "structure_is_by_analogy": true}], "energy_above_that_mixture_meV_per_atom": 54}, "structure": {"cell": {"a": 8.074, "c": 19.691}, "sites": [["Na", "9d", 0.5, 0, 0.5], ["Ce", "9e", 0.5, 0, 0], ["In", "3a", 0, 0, 0], ["S", "6c", 0, 0, 0.2545], ["S", "18h", 0.1595, 0.8405, 0.0755]], "relaxed_in": "r²SCAN+rVV10", "before_relaxation": {"source": "a calculated one from the Alexandria database", "space_group": "R-3m", "cell": {"a": 8.116, "c": 20.083}, "sites": [["Na", "9d", 0.5, 0, 0.5], ["Ce", "9e", 0.5, 0, 0], ["In", "3a", 0, 0, 0], ["S", "6c", 0, 0, 0.2563], ["S", "18h", 0.1606, 0.8394, 0.0741]]}}, "notes_on_the_results": {"notes": ["Through its 6 S, Na shares edges with 4 Na, 4 Ce and 2 In, and corners with 6 Ce. Through its 6 S, Ce shares edges with 4 Na, 4 Ce and 2 In, and corners with 6 Na. Through its 6 S, In shares edges with 6 Na and 6 Ce.", "The magnetic order is undecided, since the lowest states are too close to rank with confidence.", "The magnetic order is in doubt, since the runs that ranked the orders may have filled the orbitals differently.", "Any gap is under 0.05 eV. Its Fermi level lies less than 0.1 eV above a gap of about 1.1 eV, with 4 electrons between them for every 30 atoms, and less than 0.1 eV below a gap of about 0.7 eV, with 2 holes between them for every 30 atoms."]}, "run_times": {"relaxation_and_ground_state": ["The learned potential PET-MAD, first guess at the structure, which DFT may not use (15 atoms): 13 s on 4 vCPUs (Intel Xeon).", "r²SCAN+rVV10 single point (15 atoms, 3×3×3 k-mesh, spin-polarised): 2.3 min on 4 vCPUs (Intel Xeon).", "r²SCAN+rVV10 single point, 5 runs (spin-polarised): from 18 s (15 atoms, 108 k-points, light settings) to 1.9 min (15 atoms, 6×6×6 k-mesh) on 16 vCPUs, summing to 5.3 min.", "r²SCAN+rVV10 relaxation (15 atoms, 5×5×5 k-mesh, spin-polarised, 5 steps): 83 s on 16 vCPUs (AMD EPYC).", "r²SCAN+rVV10 single point (15 atoms, 108 k-points, light settings): 19 s on 4 vCPUs (Intel Xeon).", "r²SCAN+rVV10 single point, 6 runs (spin-polarised): from 18 s (15 atoms, 108 k-points, light settings) to 1.9 min (30 atoms, 108 k-points) on 16 vCPUs (Intel Xeon), summing to 5.1 min.", "r²SCAN+rVV10 relaxation, 2 runs (spin-polarised, 4 steps): 35 s (15 atoms, 6×6×6 k-mesh) and 2.6 min (30 atoms, 108 k-points) on 16 vCPUs.", "r²SCAN+rVV10 single point with band energies (30 atoms, 108 k-points, bands at 122 k-points, spin-polarised): 6.8 min on 16 vCPUs (Intel Xeon).", "Together these used 6.0 vCPU-hours."]}}